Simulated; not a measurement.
{"formula": "CaMgZnF6", "space_group": "P-31c", "property": "lattice thermal conductivity", "of": {"temperature_K": 600}, "method": {"name": "the phonons' Boltzmann equation with three-phonon, four-phonon and isotope scattering, and wave-like tunnelling between branches, on forces from r²SCAN", "program": "The DFT code, phono3py 4.13 and FourPhonon 1.3, with our own scripts for the force constants", "known_error": "In our tests near 300 K, some in PBEsol, crystals that were too anharmonic for this method or had imaginary modes came out at 0.3 to 4 times the measured value."}, "notes": ["Mg and Zn are ordered here on sites with like surroundings, over which a real sample may mix them at random. The conductivity is the ordered model's. Scattering by disorder is left out, so the disordered alloy's may be several times lower, above all where it mixes unlike masses.", "Wavevectors q are in the reciprocal axes of the conventional cell.", "The remaining notes are on the crystal's structure and ground state.", "The gap of a halide in r²SCAN is typically 25 to 35% too narrow, by our tests."], "caution": "Some of these results are doubtful; see the notes after them.", "values": {"conductivity_W_per_m_K": null}, "structure": {"cell": {"a": 5.21, "c": 9.728}, "sites": [["Ca", "2b", 0, 0, 0], ["Mg", "2c", "1/3", "2/3", 0.25], ["Zn", "2d", "2/3", "1/3", 0.25], ["F", "12i", 0.0066, 0.3568, 0.1385]], "relaxed_in": "r²SCAN", "starting_structure": "a calculated one from the Alexandria database"}, "ground_state": {"method": "r²SCAN", "program": "dft", "energy_above_hull_meV_per_atom": 21, "magnetic_order": "none"}, "notes_on_the_results": {"notes": ["The conductivity isn't settled, since in displacements as large as thermal motion's at 600 K the cubic forces are 30.5% of the harmonic ones, and we trust force constants of the lattice at rest only up to 30%. Its phonons' widths are on average 5.4% of their frequencies. The fitted force constants give no imaginary phonon.", "The solution itself came to 2.90 W/(m K), as a mean over directions. That and the figures below may be far off, and count as no values. In our tests, crystals that were too anharmonic mostly came out at 0.4 to 0.9 times their measured conductivities, but CuI at 4 times. The force constants were fitted to the forces in 78 randomly displaced supercells, with Born charges found by perturbation theory with r²SCAN.", "By direction, the solution came to 3.21 W/(m K) in the plane of a and b, and 2.28 along c.", "The heat capacity is 3.12 MJ/(m³ K). In displacements as large as classical thermal motion's, the cubic forces are 30% of the harmonic ones. The strongest bonds set that figure, which says little of a loosely held atom. Over all the modes, most of which carry little heat, the phonons' widths are on average 5.4% of their frequencies. Four-phonon collisions make 13% of the scattering of those that carry the heat.", "Half of the heat is carried by phonons below 65 cm⁻¹, and nine tenths below 202, in a spectrum that reaches 548. Half is carried by free paths of over 11 nm, in modes that hold 0.92% of the heat capacity. Half is carried by phonons that are faster than 2.9 km/s, and half by those that live longer than 3.3 ps. These medians follow whichever modes still carry the heat, so more scattering can raise them.", "By frequency, in steps of 50 cm⁻¹ from zero, the shares of the heat are 29, 44, 11, 6, 4 and 2%, with 4% above 300. By branch, counted from the lowest at each wavevector, the first 6 carry 22, 20, 22, 5, 6 and 2%, and the other 48 together 23%.", "These are the 8 modes with the largest shares of the heat on this mesh of 405 wavevectors, each with its number of equivalent wavevectors, its frequency, speed and lifetime, and their joint share: branch 3 at q = (1/9, 0, 0), ×6, 51 cm⁻¹, 6.1 km/s, 9.0 ps, 8.0%; branch 1 at q = (1/9, 0, 1/5), ×12, 29 cm⁻¹, 3.0 km/s, 18 ps, 6.2%; branch 3 at q = (1/9, 0, 1/5), ×12, 65 cm⁻¹, 5.6 km/s, 3.9 ps, 4.8%; branch 2 at q = (1/9, 0, 1/5), ×12, 35 cm⁻¹, 3.7 km/s, 8.0 ps, 4.4%; branch 2 at q = (1/9, 0, 0), ×6, 32 cm⁻¹, 3.8 km/s, 9.5 ps, 3.3%; branch 1 at q = (1/9, 0, 0), ×6, 23 cm⁻¹, 2.7 km/s, 17 ps, 3.1%; branch 3 at q = (0, 0, 1/5), ×2, 34 cm⁻¹, 4.9 km/s, 14 ps, 2.3%; branch 2 at q = (1/9, 0, 2/5), ×12, 55 cm⁻¹, 3.8 km/s, 3.7 ps, 1.7%. The modes nearest Γ also stand for the longer waves that the mesh misses, so their shares, and those of the lowest frequencies, depend on the mesh.", "It would be 12% higher without four-phonon scattering, the same with one isotope of each element, and the same by relaxation times. Tunnelling between modes gives 27% of it, or 0.80 W/(m K), which is left out of the shares of the heat above. Our own correction for the longest sound waves, which phono3py's mesh samples poorly, gives 10% of the conductivity. In grains of 100 nm, whose walls scatter every phonon, it is 2.55 W/(m K), or 88% as much. That includes 0.80 W/(m K) of tunnelling, which was calculated again with the walls' scattering added to the modes' widths. Of the heat in those grains, tunnelling aside, half is carried below 71 cm⁻¹ and nine tenths below 224, and the lowest three branches carry 58%. With tunnelling, the conductivity within such a grain is 2.81 W/(m K) along a, 2.81 along b and 2.02 along c. Tunnelling isn't calculated again for the mean values without four-phonon scattering and with one isotope of each element, but is held at 0.80 W/(m K).", "By the fitted force constants, the lowest optical mode at Γ is 97 cm⁻¹, moving the atoms mostly perpendicular to c, with 53% of its kinetic energy on F, 37% on Zn and 10% on Mg; and the lowest mode of the waves that double the cell, at M, is 56 cm⁻¹, with 37% of its kinetic energy on Zn, 29% on Ca and 28% on F. A mode can be low because its atoms are heavy, so these shares needn't show which atom is held most loosely.", "At 600 K its phonons are strongly damped. Heat then also shifts their frequencies, which is left out, and can change the value by a third or more.", "A separate calculation of its harmonic spectrum, by frozen waves, found no imaginary mode at its own wavevectors."]}, "run_times": {"this_property": ["Drawing of randomly displaced supercells: 2 s on 4 vCPUs (AMD EPYC).", "r²SCAN single point, 76 runs: from 7 s (54 atoms, 2×2×2 k-mesh) to 19 s (90 atoms, 2×2×2 k-mesh) on 16 vCPUs (AMD EPYC), summing to 14 min.", "r²SCAN single point, 6 runs (54 atoms, 6 k-points): 13 to 15 s each on 4 vCPUs (AMD EPYC), summing to 83 s.", "r²SCAN DFPT permittivity and Born charges with their ground state (18 atoms, 48 k-points, further k-points of its own for the field's response): 15 s on 16 vCPUs (AMD EPYC).", "phono3py and FourPhonon, phonon Boltzmann transport with three-phonon scattering and randomly sampled four-phonon processes, after a fit of force constants to given forces (18 atoms, 405 three-phonon q-points): 4.2 min on 16 vCPUs (AMD EPYC).", "Together these used 4.9 vCPU-hours."]}}